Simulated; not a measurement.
{"formula": "ZrZn2", "space_group": "Fd-3m", "property": "relaxed structure and ground state", "method": {"name": "vdW-DF3-opt2", "program": "VASP 6.6.1", "in_general": "The crystal is relaxed with density functional theory in VASP, a plane-wave PAW code, using vdW-DF3-opt2, a nonlocal van der Waals functional, with spin. DFT starts from a learned potential's guess (PET-MAD or PET-OMat) where that lies near the starting structure, and from the starting structure too where the guess goes far. A few collinear magnetic orders are tried wherever a moment survives, and the relaxation keeps the starting symmetry unless such an order lowers it. All this is at 0 K, for perfectly ordered crystals, without zero-point energy, spin–orbit coupling or a Hubbard U. VASP gives the energies, forces and stresses, and our own optimiser moves the atoms and the cell, with the stress corrected for the finite cutoff."}, "values": {"volume_Å3_per_atom": 16.44, "density_g_per_cm3": 7.48, "formation_energy_eV_per_atom": -0.312, "band_gap_eV": 0.0, "magnetic_order": "ferromagnetic", "net_spin_moment_μB_per_formula_unit": 0.81, "largest_atomic_spin_moment_μB": 0.48}, "structure": {"origin_choice": 2, "cell": {"a": 7.334}, "sites": [["Zr", "8a", 0.125, 0.125, 0.125], ["Zn", "16d", 0.5, 0.5, 0.5]], "relaxed_in": "vdW-DF3-opt2", "starting_structure": "a measured one from the Crystallography Open Database", "before_relaxation": {"space_group": "Fd-3m", "origin_choice": 2, "cell": {"a": 7.397}, "sites": [["Zr", "8a", 0.125, 0.125, 0.125], ["Zn", "16d", 0.5, 0.5, 0.5]]}}, "measured": ["Measured at an unlisted temperature: a = 7.397 Å (Schreurs et al., Materials Research Bulletin 24, 1141, 1989; COD 1540924). The relaxed volume is 2.5% smaller."], "notes_on_the_results": {"notes": ["Relaxed ZrZn₂: space group Fd-3m, 6 atoms in the primitive cell, 16.44 Å³ per atom, 7.48 g/cm³", "Neighbours: Zr has 12 Zn at 3.04 Å and 4 Zr at 3.18 Å. Zn has 6 Zn at 2.59 Å and 6 Zr at 3.04 Å [icosahedron].", "Formation energy: −0.312 eV per atom, from hcp Zr (space group P6_3/mmc) and hcp Zn (space group P6_3/mmc).", "Magnetism: ferromagnetic, with a net moment of 0.81 μB per formula unit (μ₀M = 0.192 T). The moments within atomic spheres, whose radii are about 0.4 of each atom's shortest bond and so grow with it, are Zr 0.48 μB.", "This is the lowest state found from seven collinear starts. On the structure relaxed from parallel spins, rougher runs with fewer k-points give the states these energies in meV per Zr, by the share of Zr–Zr pairs that are opposed: parallel, 0; 1/4 at 3.18 Å and 7/12 at 6.08 Å (0.3 μB on Zr), +17.7; 1/4 at 3.18 Å and 3/4 at 6.08 Å (0.3 μB on Zr), +19.4; no moments, +28. With each relaxed and with the full k-points, the best other state of short period lies 21 meV per Zr higher. An order that turns over less often, as with two layers up and two down, or unevenly, as with one spin in four, lies closer to parallel spins, at +17.7 meV per Zr in the rougher runs, but isn't counted as the best other state.", "Band gap (vdW-DF3-opt2): none, so it is a metal. The density of states at the Fermi level, averaged over about 0.1 eV, is 0.70 per eV per atom. Its spin polarisation is 49%, in favour of the minority spin."]}, "run_times": {"this_calculation": ["VASP, vdW-DF3-opt2 single point, 10 runs: from 25 s (6 atoms, 6×6×6 k-mesh, light settings) to 4.2 min (12 atoms, 108 k-points, spin-polarised, light settings) on 16 vCPUs, summing to 18 min.", "VASP, vdW-DF3-opt2 single point (24 atoms, 108 k-points, spin-polarised, light settings): 7.6 min on 32 vCPUs (AMD EPYC).", "The learned potential PET-OMat, finite-difference Hessian to precondition DFT's relaxation, 2 runs: 10 s (12 atoms) and 12 s (6 atoms) on 4 vCPUs (AMD EPYC).", "VASP, vdW-DF3-opt2 relaxation, 2 runs (spin-polarised, 3 steps): 1.9 min (6 atoms, 6×6×6 k-mesh) and 11 min (12 atoms, 256 k-points) on 16 vCPUs (Intel Xeon).", "VASP, vdW-DF3-opt2 single point with band energies (6 atoms, 8×8×8 k-mesh, bands at 51 k-points, spin-polarised): 84 s on 16 vCPUs (Intel Xeon).", "Together these used 13 vCPU-hours."]}}